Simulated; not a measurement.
{"formula": "Li6Mg3Zn", "space_group": "P2_1/m", "property": "electric field gradients and quadrupole couplings", "method": {"name": "r²SCAN", "program": "dft", "known_error": "In our tests on 74 crystals, 83 quadrupole couplings of various elements lay typically 10% from the measured ones, and within 25% four times in five, though small ones can be far off."}, "caution": "Some of these results are doubtful; see the notes after them.", "values": {"sites": null}, "structure": {"cell": {"a": 8.164, "b": 4.77, "c": 10.084, "beta": 106.8}, "sites": [["Li", "2e", 0.0392, 0.25, 0.3875], ["Li", "2e", 0.1445, 0.25, 0.6952], ["Li", "2e", 0.2194, 0.25, 0.9871], ["Li", "2e", 0.4436, 0.25, 0.604], ["Li", "2e", 0.6679, 0.25, 0.2032], ["Li", "2e", 0.8737, 0.25, 0.824], ["Mg", "2e", 0.3414, 0.25, 0.2901], ["Mg", "2e", 0.56, 0.25, 0.9083], ["Mg", "2e", 0.7456, 0.25, 0.5118], ["Zn", "2e", 0.9526, 0.25, 0.103]], "relaxed_in": "r²SCAN", "starting_structure": "a calculated one from the Alexandria database"}, "ground_state": {"method": "r²SCAN", "program": "dft", "energy_above_hull_meV_per_atom": 21, "magnetic_order": "none"}, "notes_on_the_results": {"notes": ["The gradients are for atoms at rest. Vzz is the tensor's principal value of largest size, in 10²¹ V/m², and η its asymmetry. C_Q is the size of eQVzz/h, for ⁶⁷Zn, which has spin 5/2 and Q = +122 mb (Stone, IAEA, INDC(NDS)-0833, 2021). A site's number counts its element's sites in the structure's order. None is given as a value, since a gradient at Zn didn't settle.", "The gradient at Zn didn't settle, since its Vzz of about −0.49 changes by 0.23 on a coarser mesh of k-points.", "Vzz at other sites: Li1 −0.05, Li2 −0.01, Li3 +0.06, Li4 −0.02 (with η = 0.85, so of unsure sign), Li5 −0.06, Li6 +0.06, Mg1 +0.08, Mg2 +0.06 (with η = 0.93, so of unsure sign), Mg3 +0.15. Vzz at Mg is unsure, since it changes much with the k-points.", "At another element's site that isn't called unsure, a coarser mesh of k-points may change the gradient by up to a quarter, or by 0.04 × 10²¹ V/m² where it is small."]}, "run_times": {"this_property": ["r²SCAN single point with electric field gradients, 2 runs (20 atoms): 12 s (240 k-points) and 26 s (540 k-points) on 16 vCPUs (Intel Xeon)."]}}